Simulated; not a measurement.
{"formula": "NiRhNbO6", "space_group": "P4_2nm", "property": "piezoelectric response", "method": {"name": "r²SCAN+U (U = 2.4 eV on Ni), from the Berry phases and stresses of strained cells, the Born charges and the vibrations at Γ, at 0 K, with those charges from Berry phases, and with the electronic permittivity in HSE06, in its magnetic order", "program": "dft", "known_error": "In our tests of r²SCAN on three crystals like wurtzite, d₃₃ was 2 to 20% from the measured one, and a soft crystal's coefficients, or those whose electrons' and atoms' parts largely cancel, can be much further off; none of those tests was on a magnet."}, "notes": ["Perturbation theory here doesn't take r²SCAN with spin, so the electronic permittivity, on which k² and g rest in part, is HSE06's. In our tests HSE06's electronic permittivity was 5% below the measured one in MnO, and 7 to 25% below PBEsol+U's in four oxides.", "The coefficients are the independent ones of one domain, in Voigt's notation, with x along a and y in the plane of a and b. e is for a held strain, and d for a free crystal. Both change sign in the inverted crystal.", "The remaining notes are on the crystal's structure and ground state.", "r²SCAN+U can choose the wrong magnetic order, or give one to a crystal that really has none."], "caution": "The crystal's structure or ground state is in some doubt; see the notes after the results.", "values": {"largest_longitudinal_e_C_per_m2": 1.01, "largest_longitudinal_d_pC_per_N": 10.1, "largest_shear_d_pC_per_N": 13.6, "size_of_hydrostatic_d_pC_per_N": 6.1, "largest_longitudinal_g_mV_m_per_N": 19.4, "largest_thickness_coupling_k2_percent": 0.6, "largest_shear_thickness_coupling_k2_percent": 2.4, "largest_clamped_film_e31f_C_per_m2": 2.29, "largest_harvesting_figure_GPa": 10.3, "e_C_per_m2": {"e15": -0.22, "e31": 1.78, "e33": -1.01}, "d_pC_per_N": {"d15": -2.3, "d31": 8.1, "d33": -10.1}, "elastic_constants_GPa": {"C11": 242, "C12": 171, "C13": 154, "C33": 347, "C44": 96.5, "C66": 185}}, "structure": {"cell": {"a": 4.615, "c": 9.117}, "sites": [["Ni", "2a", 0, 0, 0], ["Rh", "2a", 0, 0, 0.3346], ["Nb", "2a", 0, 0, 0.6653], ["O", "4c", 0.1947, 0.1947, 0.5015], ["O", "4c", 0.1969, 0.1969, 0.1721], ["O", "4c", 0.2075, 0.2075, 0.8285]], "relaxed_in": "r²SCAN+U (U = 2.4 eV on Ni)", "starting_structure": "a calculated one from the Alexandria database"}, "ground_state": {"method": "r²SCAN+U", "program": "dft", "energy_above_hull_meV_per_atom": 89, "magnetic_order": "antiferromagnetic"}, "notes_on_the_results": {"notes": ["The longitudinal e is largest in size along c, at −1.01 C/m². Of that, +0.14 comes from the electrons with the atoms held, and −1.15 from the atoms' shifts, to which the vibration at 170 cm⁻¹ (68% Nb and 21% O, by kinetic energy) gives −0.73.", "A plate's most nearly longitudinal thickness vibration has a coupling k² of up to 0.6%, with the plate's normal along c. Along it, the static permittivity with the cell held is 54.3, and the stiffness against stretching is 347 GPa. A shear thickness vibration's k² is up to 2.4%, with the normal along (x, y, z) = (0.61, 0.00, 0.79). Its motion is along (x, y, z) = (0.83, 0.00, −0.55), with an e of 1.03 C/m² in size and a stiffness at zero field of 70.4 GPa. The static permittivity along that normal is 69.7.", "In a film that its substrate holds in the plane, the transverse coefficient e₃₁,f, which is the charge on its faces for a stretch in the plane, is up to 2.29 C/m² in size, with the film's normal along (x, y, z) = (0.24, 0.24, 0.94). With that normal, e₃₁,f is +2.29 C/m² for a stretch along (x, y, z) = (0.71, −0.71, 0.00), against +1.63 for one across that. Of the +2.29, −0.27 comes from the electrons with the atoms held, and +2.56 from the atoms' shifts, which follow the vibration at 170 cm⁻¹ (68% Nb and 21% O, by kinetic energy). The harvesting figure e₃₁,f²/ε is up to 10.3 GPa, with the normal along c, where e₃₁,f is 2.23 C/m² in size and the film's relative permittivity is 54.7.", "In size, the largest longitudinal d is 10.1 pC/N, along c. The largest voltage coefficient g of a plate with electrodes on its faces, which is d over the free crystal's permittivity, both along its normal, is 19.4 mV m/N, along c. The largest shear coefficient of any cut is 13.6 pC/N in size, with the field along any direction 37° from c, and the shear in a plane that contains the field. The hydrostatic coefficient, which is the polarisation that an equal pressure on all sides gives, is 6.1 pC/N in size. For a field along the polar axis, in whichever sense gives the larger result, the least of the three principal strain coefficients is −8.1 pC/N.", "For comparison, the crystal was relaxed again and calculated wholly in PBEsol, with a U of 6.2 eV on Ni and 3.5 eV on Rh. Its volume there is 0.2% larger. Its gap on the k-mesh is then 0.33 eV. That gives a largest longitudinal e of 1.31 C/m² and d of 9.8 pC/N. That relaxation, and any run in PBEsol with phonons or Berry phases, count in this record's times, but not in its values.", "The remaining notes are on the crystal's structure and ground state.", "The crystal has moments on Rh, which has no U, and in our tests on such compounds the gap in r²SCAN+U was typically a third of HSE06's.", "The ground state leaves out spin–orbit coupling, which is strong on Rh, and can change or remove the moments, and with them the order and any gap."]}, "run_times": {"this_property": ["r²SCAN+U finite-difference Γ-point phonons with their ground state (36 atoms, 100 k-points, spin-polarised): 17 min on 16 vCPUs (AMD EPYC).", "r²SCAN+U single point with Berry-phase polarisation, 27 runs (36 atoms, spin-polarised): from 26 s to 4.2 min (both of those: 6×6×6 k-mesh) on 16 vCPUs, summing to 65 min.", "HSE06 single point (36 atoms, 32 k-points, spin-polarised): 11 min on 16 vCPUs (AMD EPYC).", "HSE06 DFPT permittivity and Born charges with their ground state (36 atoms, 32 k-points, further k-points of its own for the field's response, spin-polarised): 17 min on 32 vCPUs (AMD EPYC).", "PBEsol+U single point, 6 runs (36 atoms, 32 k-points, spin-polarised): 23 to 58 s each on 4 vCPUs (AMD EPYC), summing to 4.0 min.", "PBEsol+U single point, 2 runs (36 atoms, spin-polarised): 27 s (100 k-points) and 29 s (128 k-points) on 16 vCPUs (AMD EPYC).", "PBEsol+U search for the lowest filling of the orbitals (36 atoms, 9 k-points, spin-polarised, light settings): 80 s on 4 vCPUs (AMD EPYC).", "PBEsol+U relaxation (36 atoms, 75 k-points, spin-polarised, 8 steps): 52 s on 16 vCPUs (AMD EPYC).", "PBEsol+U single point with band energies, 3 runs (36 atoms, 100 k-points, spin-polarised): from 20 s (bands at 9 k-points) to 47 s (bands at 39 k-points) on 16 vCPUs (AMD EPYC), summing to 88 s.", "PBEsol+U DFPT Γ-point phonons, permittivity and Born charges with their ground state (36 atoms, 100 k-points, further k-points of its own for the field's response, spin-polarised): 10 min on 16 vCPUs (AMD EPYC).", "PBEsol+U single point with Berry-phase polarisation, 5 runs (36 atoms, 7×7×7 k-mesh, spin-polarised): 44 s to 2.1 min each on 16 vCPUs (AMD EPYC), summing to 7.4 min.", "Together these used 39 vCPU-hours."]}}